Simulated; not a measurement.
{"formula": "Pd2SnSe3", "space_group": "P-3m1", "property": "orbital make-up of the electronic states", "method": {"name": "r²SCAN, with Löwdin's projections of the states", "program": "our DFT code", "known_error": "In our tests on 61 crystals, our DFT code and VASP agreed within 0.05 eV on a centre and 1 point on a share nine times in ten, but another choice of orbitals often changes a share by 10 to 60% of itself, and typically moves a centre by 0.1 eV, or by 0.3 for an early metal's d and 0.7 for a metal's p."}, "notes": ["Our DFT code projects the states on free atoms' orbitals, made orthogonal by Löwdin's method, and our own script averages over energy, so counts and shares are approximate.", "A shell's centre is the mean energy of the middle 80% of its filled states, over all its element's atoms, and its marks are the means around their 10% and 90% points. Its count includes its share of the bonds, so a formally empty shell has one too.", "Energies are from the Fermi level, and states are counted down to −12 eV, or −17 for Sn 5s, Sn 5p and Se 4p. A shell may have gaps between its marks, so its centre is a mean and needn't be a level. Weight in a distant band can pull a mark far out, and the centre too.", "Densities of states are of both spins, and are converged to about 5%, except beside narrow peaks and in dips. Those at the Fermi level are averaged over about 0.1 eV, so beside a steep edge they take in its tail.", "The rest of the states lies in shells that aren't named, such as most elements' outer s, or in no orbital, as between the atoms. Most metals' empty p shells aren't projected on, so their neighbours' counts and shares take in part of that weight.", "These states are calculated without spin–orbit coupling, which would split Se 4p and Sn 5p."], "structure": {"cell": {"a": 7.586, "c": 5.114}, "sites": [["Pd", "1a", 0, 0, 0], ["Pd", "3e", 0.5, 0, 0], ["Sn", "2d", "1/3", "2/3", 0.3579], ["Se", "6i", 0.1737, 0.8263, 0.7492]], "relaxed_in": "r²SCAN", "starting_structure": "a calculated one from the Alexandria database"}, "values": {"filled_shells": {"Pd 4d": {"electrons_per_atom": 9.0, "centre_eV": -3.61, "lower_mark_eV": -5.4, "upper_mark_eV": -1.9}, "Sn 5s": {"electrons_per_atom": 1.7, "centre_eV": -6.81, "lower_mark_eV": -8.7, "upper_mark_eV": -1.6}, "Sn 5p": {"electrons_per_atom": 2.0, "centre_eV": null, "lower_mark_eV": null, "upper_mark_eV": -0.5}, "Se 4p": {"electrons_per_atom": 4.3, "centre_eV": -3.68, "lower_mark_eV": -6.1, "upper_mark_eV": -1.3}}, "states_at_the_fermi_level_per_eV_per_atom": 0.74, "mean_states_per_eV_per_atom_in_ranges_from_the_fermi_level": {"−1.5 to 0 eV": 0.37, "−0.3 to 0 eV": 0.54, "0 to 0.3 eV": 0.55, "0 to 1.5 eV": 0.43}, "shares_at_the_fermi_level_percent": {"Se 4p": 40, "Pd 4d": 32, "Sn 5p": 16, "Sn 5s": 3, "the rest": 8}, "states_at_the_fermi_level_per_eV_per_atom_of_its_element": {"Pd 4d": 0.72, "Sn 5s": 0.14, "Sn 5p": 0.7, "Se 4p": 0.59}}, "ground_state": {"method": "r²SCAN", "program": "our DFT code", "energy_above_hull_meV_per_atom": 52, "magnetic_order": "none"}, "notes_on_the_results": {"notes": ["Part of Sn 5p lies far down, among the s bands, which pull its lower mark down to −10.1 eV, and can pull its centre too, which comes out at −3.75 eV, so neither is given as a value.", "Within 1.5 eV of the Fermi level the density of states, per eV and atom and averaged over about 0.1 eV, is highest (0.77) at the lower end of that range. Within 1.5 eV of the Fermi level it is lowest (0.13) at −0.50 eV."]}, "run_times": {"this_property": ["Our DFT code, r²SCAN single point with density of states (12 atoms, 252 k-points, 1,300-point k-mesh for the density of states): 22 s on 16 vCPUs (AMD EPYC)."]}}